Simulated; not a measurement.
{"formula": "Ba2EuNbO6", "space_group": "Fm-3m", "property": "phonon spectrum", "method": {"name": "harmonic phonons by finite displacements in r²SCAN", "program": "Our DFT code for the forces and phonopy 4.13 for the interpolation, with our own scripts for the force constants and sums", "known_error": "In our tests of r²SCAN, 11 of 136 crystals with a measured structure had an imaginary mode, and in 7 crystals whose lowest mode was at 20i to 73i cm⁻¹, VASP's lay within 9 cm⁻¹ of it."}, "notes": ["The force constants are from frozen waves at 4 distinct wavevectors, on a superlattice that is at least 12 Å across.", "Its magnetic state has less symmetry than its space group, as has any distortion that comes with it, which can split modes, and where it makes two kinds of one named point, the softer is listed.", "The LO–TO splitting is from Born charges and ε∞ found by perturbation theory in our DFT code with PBEsol+U, on the crystal as relaxed in PBEsol+U, with a U of 8.8 eV on Eu, so the longitudinal modes and the highest frequency are less sure than the rest.", "The zone's boundary is listed only where a wave doubles the cell.", "The dispersion's lines are in the reciprocal axes of the conventional cell, and run from Γ up to the wave that doubles the primitive cell. A point with * is interpolated, which is least sure for the lowest branches, and can make a real mode imaginary. At ζ = 0 the longitudinal modes have their shift for that direction. The moments make some equivalent directions unlike. Each line is only one of those, and its indices don't say which.", "A negative frequency is an imaginary one.", "The remaining notes are on the crystal's structure and ground state.", "A real form can lie above another if it is made at high pressure or temperature. DFT can also misrank two forms, as r²SCAN puts rutile above anatase, and hcp Co above bcc.", "r²SCAN puts Eu's filled 4f levels too high, which narrows the gap of a compound of divalent Eu or closes it, and its volume can be 5% too small. It also binds trivalent Eu too weakly, by about 0.6 eV for each Eu atom beyond its usual error, in our test against measurement.", "Beside the open 4f shell of trivalent Ce, Eu or Yb, the gap in r²SCAN usually opens at the 4f levels, and was 4 to 8 times too narrow in our tests on five oxides.", "r²SCAN can choose the wrong magnetic order, or give one to a crystal that really has none."], "caution": "Some of these results are doubtful; see the notes after them.", "structure": {"cell": {"a": 8.538}, "sites": [["Ba", "8c", 0.25, 0.25, 0.25], ["Eu", "4a", 0, 0, 0], ["Nb", "4b", 0.5, 0.5, 0.5], ["O", "24e", 0.2665, 0, 0]], "relaxed_in": "r²SCAN", "starting_structure": "a calculated one from the Materials Project"}, "values": {"has_imaginary_modes": true, "most_imaginary_frequency_cm-1": -112, "most_imaginary_at": "Γ", "highest_frequency_cm-1": 799, "optical_frequencies_at_gamma_cm-1": [-112, -106, -106, 66, 66, 75, 84, 84, 87, 142, 154, 154, 160, 164, 164, 283, 283, 291, 359, 359, 361, 502, 504, 504, 512, 512, 799], "frequencies_at_zone_boundary_cm-1": {"X": [-79, 50, 54, 63, 67, 67, 94, 95, 112, 119, 160, 164, 169, 169, 170, 180, 191, 192, 313, 315, 318, 321, 396, 396, 491, 493, 493, 515, 694, 780], "L": [35, 58, 58, 63, 63, 73, 74, 74, 81, 103, 103, 104, 170, 170, 172, 196, 217, 217, 281, 281, 331, 331, 382, 388, 461, 461, 531, 531, 712, 775]}, "dispersion_cm-1": {"(ζ, 0, 0)": {"ζ = 0": [-112, -106, -106, 0, 0, 0, 66, 72, 84, 84, 87, 113, 142, 154, 156, 162, 164, 243, 283, 288, 359, 359, 360, 361, 503, 504, 512, 512, 686, 799], "ζ = 1/2*": [-95, 29, 35, 55, 58, 67, 71, 77, 90, 92, 96, 145, 157, 165, 171, 182, 183, 195, 289, 293, 347, 348, 376, 378, 497, 497, 497, 513, 694, 790], "ζ = 1": [-79, 50, 54, 63, 67, 67, 94, 95, 112, 119, 160, 164, 169, 169, 170, 180, 191, 192, 313, 315, 318, 321, 396, 396, 491, 493, 493, 515, 694, 780]}, "(ζ, ζ, 0)": {"ζ = 0": [-112, -106, -106, 0, 0, 0, 66, 75, 84, 84, 87, 112, 142, 154, 158, 160, 164, 244, 283, 291, 357, 359, 359, 361, 502, 504, 512, 512, 686, 799], "ζ = 1/2*": [40, 47, 52, 64, 67, 73, 77, 84, 86, 106, 109, 148, 153, 175, 181, 191, 194, 219, 280, 295, 330, 340, 382, 382, 460, 495, 499, 532, 707, 780], "ζ = 1": [-79, 50, 54, 63, 67, 67, 94, 95, 112, 119, 160, 164, 169, 169, 170, 180, 191, 192, 313, 315, 318, 321, 396, 396, 491, 493, 493, 515, 694, 780]}, "(ζ, ζ, ζ)": {"ζ = 0": [-112, -106, -106, 0, 0, 0, 66, 74, 84, 84, 87, 112, 142, 154, 157, 161, 164, 243, 283, 290, 358, 359, 359, 361, 503, 504, 512, 512, 686, 799], "ζ = 1/4*": [-78, -64, -54, 45, 47, 70, 74, 78, 87, 87, 91, 119, 143, 165, 165, 186, 191, 229, 277, 285, 351, 351, 369, 371, 476, 477, 526, 526, 697, 790], "ζ = 1/2": [40, 61, 63, 65, 65, 70, 73, 79, 81, 102, 105, 123, 167, 170, 175, 195, 216, 221, 286, 289, 332, 333, 381, 381, 457, 461, 530, 531, 713, 776]}}, "density_of_states": {"bin_width_cm-1": 40, "percent_of_modes": [1, 19, 12, 8, 12, 5, 1, 7, 6, 7, 0, 4, 6, 3, 0, 0, 0, 3, 0, 3], "percent_imaginary": 3.1}, "mean_frequency_cm-1": null, "zero_point_energy_meV_per_atom": null, "vibrational_entropy_J_per_K_mol_atoms": null, "isochoric_heat_capacity_J_per_K_mol_atoms": null}, "ground_state": {"method": "r²SCAN", "program": "our DFT code", "energy_above_hull_meV_per_atom": 7, "magnetic_order": "ferromagnetic", "kind_of_order_is_decided_in_this_method": false}, "notes_on_the_results": {"notes": ["There are imaginary modes at 2 of the 4 wavevectors that were calculated. The lowest calculated mode is 112i cm⁻¹ at Γ. It has 100% of its kinetic energy on O. O moves furthest. So the crystal would distort at 0 K, unless zero-point motion prevents it. Heat can make such a structure stable, which harmonic phonons can't show.", "The optical frequencies at Γ are without the shift of the longitudinal modes, which takes none above the highest.", "The sums over the modes don't count as values, since they need every mode to be real. With every imaginary mode, which is 3.1% of all, taken as a real one of the same size, the sums over the zone give a mean frequency of 253 cm⁻¹, a zero-point energy of 47.0 meV per atom, and at 298 K an entropy of 30.3 and a heat capacity of 21.3 J/(K·mol of atoms). The lowest gap in the spectrum runs from 244 to 272 cm⁻¹.", "The forces are those of its calculated ferromagnetic order at 0 K.", "The remaining notes are on the crystal's structure and ground state.", "The crystal lies 7 meV per atom above another structure of this formula, one from the Materials Project in space group I4/m.", "Its Eu has a moment of about 6 μB, which marks it as trivalent, or nearly so. The real trivalent ion has no moment in its ground state, since its orbital moment, which is left out here, cancels its spin. r²SCAN also puts its one empty majority-spin 4f level at or just above the Fermi level, which closes any real gap or makes it far too narrow.", "The magnetic order is undecided, since the lowest states are too close to rank with confidence.", "The gap depends on the order: in r²SCAN and on the same k-points, another state, with opposed spins and no net moment, has a gap that is 0.06 eV wider.", "A distortion to a lower symmetry strains the crystal by up to 0.5% and shifts atoms by up to 0.01 Å, which is averaged out in the structure that is given."]}, "run_times": {"this_property": ["Our DFT code, r²SCAN single point (10 atoms, 400 k-points, spin-polarised): 32 s on 4 vCPUs (AMD EPYC).", "Our DFT code, r²SCAN single point, 34 runs (spin-polarised): from 32 s (10 atoms, 400 k-points) to 2.3 min (20 atoms, 200 k-points) on 16 vCPUs, summing to 41 min.", "Our DFT code, PBEsol+U single point, 4 runs (10 atoms, spin-polarised): from 7 s (50 k-points, light settings) to 10 s (4×4×4 k-mesh) on 4 vCPUs (AMD EPYC), summing to 34 s.", "Our DFT code, PBEsol+U search for the lowest filling of the orbitals, 2 runs (10 atoms, 16 k-points, spin-polarised, light settings): 4 to 23 s each on 4 vCPUs (AMD EPYC).", "Our DFT code, PBEsol+U relaxation (10 atoms, 4×4×4 k-mesh, spin-polarised, 6 steps): 22 s on 4 vCPUs (AMD EPYC).", "Our DFT code, PBEsol+U relaxation (10 atoms, 7×7×7 k-mesh, spin-polarised, 2 steps): 12 s on 16 vCPUs (AMD EPYC).", "Our DFT code, PBEsol+U single point with band energies, 3 runs (10 atoms, 7×7×7 k-mesh, spin-polarised): from 18 s (bands at 3 k-points) to 22 s (bands at 15 k-points) on 4 vCPUs, summing to 61 s.", "Our DFT code, PBEsol+U DFPT permittivity and Born charges with their ground state (10 atoms, 98 k-points, further k-points of its own for the field's response, spin-polarised): 27 s on 16 vCPUs (AMD EPYC).", "phonopy, phonon spectrum and thermal properties from given force constants (10 atoms): 2 s on 4 vCPUs (AMD EPYC).", "phonopy, phonon density of states from given force constants (10 atoms): 2 s on 4 vCPUs (AMD EPYC).", "phonopy, phonon dispersion from given force constants (10 atoms): 1 s on 4 vCPUs (Intel Xeon).", "Together these used 11 vCPU-hours."]}}